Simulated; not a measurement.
{"formula": "Hf3Zr3IrSb2", "space_group": "P-62m", "property": "Mössbauer parameters", "of": {"nucleus": "121Sb"}, "method": {"name": "r²SCAN", "program": "dft", "known_error": "In our tests its isomer shifts missed 16 measured ones by 0.5 mm/s on average, and its quadrupole couplings missed 83 measured ones of various elements, three of them Sb's, by 10% in the median."}, "notes": ["The parameters are for atoms at rest. Velocities are for the γ ray of 37.13 keV. The coupling is eQVzz, for the ground level's tabulated quadrupole moment Q of −543 mb (Stone, IAEA, INDC(NDS)-0833, 2021).", "The isomer shift is against InSb, from the density at the nucleus by a straight line that is fitted to the measured shifts of 16 sites. In our tests that line put InSb itself at +0.47 mm/s, and not at zero. How well it ranks similar crystals hasn't been tested.", "Spin–orbit coupling is left out, which can move the gradients at and beside Hf, Ir and Sb. In our tests it moved some heavy elements' by next to nothing, and Bi's in Bi₂Se₃ by over half."], "structure": {"cell": {"a": 7.817, "c": 3.657}, "sites": [["Hf", "3f", 0.2469, 0, 0], ["Zr", "3g", 0.5959, 0, 0.5], ["Ir", "1b", 0, 0, 0.5], ["Sb", "2c", "1/3", "2/3", 0]], "relaxed_in": "r²SCAN", "starting_structure": "a calculated one from the Open Quantum Materials Database"}, "values": {"sites": {"Sb": {"isomer_shift_mm_per_s": 2.24, "quadrupole_coupling_mm_per_s": 0.48, "Vzz_1e21_V_per_m2": -1.1, "asymmetry": 0, "Vzz_axis": "along c"}}}, "ground_state": {"method": "r²SCAN", "program": "dft", "energy_above_hull_meV_per_atom": 0, "magnetic_order": "none"}, "notes_on_the_results": {"notes": ["By Löwdin's projections, Sb's valence shell holds 1.46 s and 3.74 p electrons, of which the p orbital along the axis of Vzz holds 1.23 electrons, and the two across it 1.25 each on average. These counts move charge from anions to cations, so they compare only between sites with like neighbours, and to about 0.03 electron. In our tests an imbalance of under 0.2 electron followed the gradient poorly. In a few test crystals an s electron was worth about −19 mm/s of shift, and a p electron +1."]}, "run_times": {"this_property": ["r²SCAN single point with electric field gradients (9 atoms, 2,662 k-points): 28 s on 16 vCPUs (AMD EPYC).", "r²SCAN single point with electric field gradients (9 atoms, 1,088 k-points): 65 s on 4 vCPUs (AMD EPYC).", "r²SCAN single point (9 atoms, 686 k-points): 60 s on 4 vCPUs (AMD EPYC).", "Together these used 16 vCPU-minutes."]}}